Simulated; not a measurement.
{"formula": "Cr2CoB2", "space_group": "P4/mbm", "property": "electric field gradients and quadrupole couplings", "method": {"name": "r²SCAN", "program": "dft", "known_error": "In our tests on 74 crystals, none a known magnet or with a U, 83 quadrupole couplings lay typically 10% from the measured ones, but small ones can be far off, and in four salts with nearly degenerate d orbitals Fe's Mössbauer splittings were mostly 1.6 to 3 times too large."}, "notes": ["The gradients are for atoms at rest. Vzz is the tensor's principal value of largest size. A coupling is the size of eQVzz/h, for the isotope's tabulated quadrupole moment Q (Stone, IAEA, INDC(NDS)-0833, 2021).", "The gradients are those of the magnetic state, whose order, uneven filling of the orbitals or slight distortion can give a site a gradient or an asymmetry that the structure's symmetry forbids. Where it makes a site's atoms differ, the largest is given. An NQR line leaves out the hyperfine field of that order, which would split it.", "The remaining notes are on the crystal's structure and ground state.", "r²SCAN puts the magnetic metals Cr, Fe and Co too low in energy beside many of their compounds, so one that has been made can seem unstable, most of all where that element is among its competing phases.", "r²SCAN can give a metal moments that are too large, or that the real one lacks, and can choose the wrong order."], "caution": "Some of these results are doubtful; see the notes after them.", "values": {"sites": {"Cr": {"Vzz_1e21_V_per_m2": -0.88, "asymmetry": 0.23, "isotope": "53Cr", "quadrupole_coupling_size_MHz": 3.18, "highest_NQR_line_MHz": 1.6}, "Co": {"Vzz_1e21_V_per_m2": 0.76, "asymmetry": 0.0, "isotope": "59Co", "quadrupole_coupling_size_MHz": 7.7, "highest_NQR_line_MHz": 1.65}, "B": {"Vzz_1e21_V_per_m2": 0.1, "asymmetry": 0.45, "Vzz_axis": "at right angles to c (towards a neighbouring B)", "isotope": "11B", "quadrupole_coupling_size_MHz": 0.1, "highest_NQR_line_MHz": 0.052}}}, "structure": {"cell": {"a": 5.488, "c": 2.973}, "sites": [["Cr", "4g", 0.1735, 0.6735, 0], ["Co", "2b", 0, 0, 0.5], ["B", "4h", 0.3845, 0.8845, 0.5]], "relaxed_in": "r²SCAN", "starting_structure": "a calculated one from the Alexandria database"}, "ground_state": {"method": "r²SCAN", "program": "dft", "energy_above_hull_meV_per_atom": 25, "magnetic_order": "ferromagnetic"}, "notes_on_the_results": {"notes": ["By Löwdin's projections, B's p orbital along the axis of Vzz holds 0.87 electrons, and the two across it 0.93 each on average. These counts move charge from anions to cations, so they compare only between sites with like neighbours, and to about 0.03 electron. In our tests an imbalance of under 0.2 electron followed the gradient poorly.", "At Cr and Co, a coarser mesh of k-points may change the gradient by up to a quarter, or by 0.04 × 10²¹ V/m² where it is small."]}, "run_times": {"this_property": ["r²SCAN single point with electric field gradients, 2 runs (10 atoms, spin-polarised): 44 s (1,920 k-points) and 69 s (4,356 k-points) on 16 vCPUs (AMD EPYC).", "r²SCAN single point (10 atoms, 980 k-points, spin-polarised): 79 s on 4 vCPUs (AMD EPYC).", "Together these used 35 vCPU-minutes."]}}